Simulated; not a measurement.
{"formula": "BaAuSn2As", "space_group": "Cmcm", "property": "optical response and colour of a metal", "method": {"name": "r²SCAN+rVV10", "program": "dft", "known_error": "In our tests on 21 metals, its reflectance near 633 nm missed the measured one by 4 percentage points in the median, but by 19 to 28 in copper, TiN and AuAl₂, and in an earlier test by 38 in VN."}, "notes": ["The spectrum is that of independent particles, without local fields or spin–orbit coupling. The free electrons' damping isn't calculated, but taken as 0.1 eV. The transitions between bands are smeared by 0.1 eV, and their lifetimes, which would smooth peaks and dips, are left out.", "A reflectance is a flat surface's at normal incidence, and the colour is that of its mirror reflection in daylight. They and ε are means over polarisations. The film is free-standing and has that mean ε, and the sunlight is AM1.5G. The sphere is far smaller than the wavelength, and a value for a range is a mean over photon energy. The dip is the lowest clear local minimum from 390 to 750 nm, and its place is only rough.", "r²SCAN+rVV10 puts the filled d bands of Au too high, so any transitions from them begin too low, in a true metal by some tenths of an eV.", "The lowest plasmon is taken as the first energy at which ε₁ rises through zero with an ε₂ under 2, or under 5 if that zero is sharp. The strongest peak of energy loss can lie far higher. Over 8 eV ε₁ often grazes zero, so the plasmon can be many eV wide, and another zero could have counted. Its energy hasn't been tested against measurement."], "values": {"unscreened_plasma_energy_of_free_electrons_eV": 3.09, "least_unscreened_plasma_energy_over_polarisations_eV": 3.02, "polarisation_of_plasmon_and_onset": "none, as they are those of the mean ε", "lowest_plasmon_eV": 11.75, "interband_onset_eV": null, "reflectance_percent": {"450 nm": 53, "550 nm": 52, "633 nm": 53, "650 nm": 53}, "permittivity_at_633_nm": {"ε1": -0.45, "ε2": 18}, "dip_in_reflectance": {"wavelength_nm": 490, "reflectance_percent": 51}, "interband_ε2": {"0.5 eV": 46, "0.75 eV": 51, "1 eV": 43, "1.25 eV": 28, "1.5 eV": 21, "2 eV": 18, "3 eV": 14, "5 eV": 5.7}, "plasmonic_quality_−ε1/ε2_at_633_nm": 0.02, "colour_CIELAB": {"L*": 77, "a*": 2, "b*": -1, "C*": 2}, "sunlight_absorbed_by_an_opaque_piece_percent": 43, "daylight_through_a_10_nm_film_percent": 26, "width_of_hyperbolic_range_eV": 0.0, "absorption_of_a_small_sphere_in_water_um2_per_um3": {"400 to 700 nm": 16, "700 to 1350 nm": 5.5}, "mean_interband_ε2_from_800_to_2500_nm": 39}, "structure": {"cell": {"a": 4.558, "b": 14.913, "c": 8.349}, "sites": [["Ba", "4c", 0, 0.4343, 0.25], ["Au", "4c", 0, 0.7271, 0.25], ["Sn", "8f", 0, 0.1778, 0.0615], ["As", "4a", 0, 0, 0]], "relaxed_in": "r²SCAN+rVV10", "starting_structure": "a calculated one from the Alexandria database"}, "ground_state": {"method": "r²SCAN+rVV10", "program": "dft", "energy_above_hull_meV_per_atom": 101, "magnetic_order": "none"}, "notes_on_the_results": {"notes": ["The free electrons' plasma energy is 3.09 eV (3.2 along a, 3.0 along b and 3.1 along c). The mean ε₁ first rises through zero at 0.43 eV, but with an ε₂ of 53 that is too damped to count as a plasmon. The lowest zero that is sharp, or has little loss, is the plasmon at 11.75 eV.", "Up to 8 eV, the mean ε₂ of the transitions between bands has a local peak of 51 at 0.8 eV. It is already over 1 at 0.3 eV, the lowest energy that is looked at, so no onset is given. A clear window, in which it stays under 1 just above the plasmon, is looked for only where the plasmon lies under 5 eV.", "At 633 nm, by axis, ε is 6.3 + 17i along a, −5.5 + 21i along b and −2.1 + 17i along c. Depending on the polarisation, it reflects 47% along a, 60% along b and 53% along c, a contrast of 13 points.", "The absorption of a small sphere of it in water has no strong, clear peak between 0.5 and 5 eV, but rises to 92 μm² per μm³ by 5 eV. The sphere's plasmon needs ε₁ near −3.5 and a small ε₂.", "From 0.36 eV to 2.99 eV, ε₁ is negative for one polarisation and positive for another, and that is the widest of several such stretches. But to count as hyperbolic it has to be larger in size than ε₂ in both, and no such range is 0.05 eV wide. Within that stretch it comes nearest at 0.54 eV, where ε is −13 + 23i along a, 33 + 59i along b and 16 + 81i along c."]}, "run_times": {"this_property": ["r²SCAN+rVV10 single point with independent-particle optics (10 atoms, 240 k-points, 60-point k-mesh for the optics, 161 bands, k·p interpolation between the k-points): 40 s on 16 vCPUs (Intel Xeon)."]}}